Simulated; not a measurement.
{"material": "amorphous Ti₆₁Ge₂₂Nb₁₇ oxide", "nominal_atomic_percent": {"Ge": 7.13, "Nb": 5.51, "O": 67.59, "Ti": 19.77}, "how_its_cells_were_made": "The learned potential PET-MAD-S 1.6 cooled 6 melts of about 101 atoms (starting temperature 2900 to 3400 K) at 65 to 74 K/ps, with its pressure corrected to DFT's, to 45% of their starting temperature, and then to 300 K in a few ps. VASP, in r²SCAN+rVV10 without spin, then relaxed each glass's atoms and volume at 0 K. Springs kept the hot anions from pairing. So fast a quench leaves more disorder than a real glass has, and the composition may really crystallise or unmix.", "cell": "Number 2 of 6. One cell's values scatter about the glass's.", "atoms_in_the_cell": {"Ge": 7, "Nb": 6, "O": 69, "Ti": 20}, "structure": {"method": "A learned potential's quench, last relaxed in r²SCAN+rVV10 by our DFT code.", "cubic_cell_side_angstrom": 10.909, "positions_angstrom": {"Ge": [[3.77, 1.28, 6.98], [10.77, 2.69, 8.0], [1.8, 3.86, 10.39], [0.88, 6.2, 1.2], [8.91, 8.5, 2.13], [6.23, 9.15, 1.04], [3.35, 1.46, 0.51]], "Nb": [[6.33, 6.57, 3.46], [5.68, 10.19, 4.24], [2.61, 8.97, 4.7], [1.91, 4.47, 3.83], [7.84, 1.61, 9.6], [3.17, 4.43, 7.52]], "O": [[7.83, 1.85, 2.97], [4.54, 8.79, 1.53], [0.59, 9.94, 1.42], [10.63, 3.95, 6.79], [2.88, 1.11, 5.47], [7.51, 8.38, 6.39], [2.36, 7.58, 6.16], [7.14, 1.79, 0.56], [0.79, 2.84, 9.43], [1.79, 5.59, 8.05], [8.65, 8.73, 8.56], [10.06, 1.56, 2.09], [10.55, 7.18, 7.17], [5.46, 3.74, 1.25], [9.25, 0.69, 10.56], [3.78, 10.28, 3.74], [7.83, 5.68, 3.1], [6.03, 8.44, 10.29], [0.51, 5.91, 4.67], [8.73, 6.09, 5.67], [1.71, 7.71, 0.87], [6.69, 6.74, 7.86], [7.38, 0.25, 8.45], [3.9, 10.79, 7.97], [0.76, 5.21, 10.7], [6.02, 5.41, 9.91], [5.32, 2.04, 6.69], [4.47, 9.1, 5.76], [9.4, 7.84, 3.65], [1.78, 9.87, 6.58], [4.5, 1.98, 10.2], [2.84, 7.74, 3.44], [6.36, 10.4, 2.47], [10.58, 1.03, 4.54], [0.95, 9.81, 4.23], [2.24, 2.81, 0.8], [7.64, 10.06, 0.38], [4.92, 6.18, 2.37], [7.2, 7.9, 1.92], [1.87, 1.01, 2.75], [2.42, 8.72, 9.25], [9.32, 4.16, 4.29], [6.31, 8.37, 4.25], [5.4, 1.32, 4.12], [9.54, 8.19, 0.51], [6.21, 3.56, 3.94], [8.63, 5.26, 8.03], [4.51, 7.79, 7.85], [0.58, 3.35, 3.57], [9.09, 2.53, 8.54], [2.2, 5.5, 2.19], [5.61, 6.23, 5.25], [9.65, 10.16, 6.42], [9.15, 10.19, 2.56], [8.46, 2.3, 5.51], [0.05, 9.8, 9.71], [0.39, 1.24, 7.24], [4.39, 1.41, 1.95], [2.83, 2.6, 7.68], [3.37, 4.32, 9.7], [3.33, 3.27, 3.7], [7.03, 3.96, 6.54], [4.89, 4.93, 7.61], [10.35, 5.94, 2.1], [2.51, 4.79, 5.74], [6.88, 10.83, 5.63], [2.65, 10.88, 0.01], [6.64, 3.17, 9.25], [3.95, 6.79, 10.75]], "Ti": [[5.15, 3.7, 10.41], [1.49, 9.48, 10.74], [8.73, 7.04, 7.34], [6.56, 2.38, 5.37], [9.67, 6.03, 3.82], [8.42, 0.71, 1.5], [3.6, 7.26, 1.55], [8.0, 10.05, 7.0], [6.79, 4.86, 8.2], [3.12, 9.13, 7.72], [0.35, 10.89, 5.99], [6.03, 2.47, 2.48], [8.86, 4.21, 6.15], [3.34, 1.4, 3.68], [1.09, 6.32, 6.48], [9.58, 2.37, 3.81], [0.29, 0.09, 2.77], [5.73, 7.66, 6.32], [9.22, 9.5, 10.13], [5.23, 7.09, 9.5]]}}, "density": {"method": "The volume that VASP's r²SCAN+rVV10 gave after the learned potential's quench.", "known_error": "It was 4% from the measured density (root mean square) in 45 oxide glasses and dense films.", "g_per_cm3": 4.0}, "thermal_conductivity": {"method": "Calculated by the harmonic theory of Allen and Feldman, in r²SCAN+rVV10 without spin, by our plane-wave PAW DFT code. That relaxed the cell's atoms again at its volume, to 0.003 eV/Å, and found its force constants by perturbation theory, at 500 eV and Γ. They were interpolated to 4×4×4 wavevectors, with the long-ranged forces of the Born charges. A mode's diffusivity sums its couplings to the others by the heat flux, and we gave that sum's delta function a Gaussian's standard deviation of 1.2 meV, which is four spacings of the lower half of the modes. The modes have Bose–Einstein statistics, and the structure is frozen at every temperature. Anharmonicity, the long free paths of sound waves, any electrons' heat and a film's interfaces are left out.", "known_error": "It usually reads low, and it failed its check on films. For about 55 bulk oxide glasses at room temperature, it gave a median 0.8 of the measured value, and 0.65 to 1.1 for eight in ten. About a quarter of those were measured as diffusivities, which we multiplied by our own heat capacities. For 19 oxide and nitride films the median was 0.8 too, but that range was 0.5 to 1.6, and it predicted the changes between one laboratory's films no better than assuming none. In–Zn and In–Ga–Zn oxides read 0.45 to 0.75, and no oxide of Hf or Zr could be checked. Other temperatures are nearly unchecked, and the cold values can be much lower still, as Si₃N₄'s was at 100 K.", "at_300_k_w_per_m_k": 0.93, "along_x_y_and_z_at_300_k_w_per_m_k": [0.965, 0.9, 0.925], "by_temperature_w_per_m_k": {"100 K": 0.44, "150 K": 0.626, "200 K": 0.76, "250 K": 0.858, "300 K": 0.93, "400 K": 1.02, "500 K": 1.08, "600 K": 1.11}}, "dielectric_response": {"method": "Perturbation theory in r²SCAN+rVV10 by our DFT code, on a shifted 2×2×2 mesh, with the ions' part from the harmonic modes at Γ. One soft mode can dominate that part in a cell.", "known_error": "These weren't themselves checked against measurements. In 356 oxide cells both constants were a median 2% above those of a method in VASP, whose static constant erred by about 25% against measured oxides. That one was 1.6 to 1.8 times too high for five of nine films with much La or Zr, and only 0.4 to 0.6 of the four highest measured constants, those of Nb₂O₅, SrTa₂O₆, LaLuO₃ and a bismuth borate.", "electronic_dielectric_constant": 4.58, "static_dielectric_constant": 19.1, "mean_born_charges_e": {"Ge": 3.92, "Nb": 5.72, "O": -2.39, "Ti": 5.15}}, "run_times": ["r²SCAN+rVV10 relaxation, perturbation theory with a field and Allen–Feldman sums in our DFT code (102 atoms): 616 s on 16 vCPUs (AMD EPYC)."]}